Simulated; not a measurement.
{"formula": "C2H9FeNO7P2", "space_group": "P-1", "property": "relaxed structure and formation energy", "method": {"name": "r²SCAN+U+rVV10 (U = 2.5 eV on Fe)", "program": "dft", "known_error": "On molecular and organic crystals with hydrogen in our tests, none with a Hubbard U, it put 14 formation energies 0.1 eV per atom below their measured enthalpies, and made volumes 5% too small, on average. Its competing phases and elements may have used any of our builds. Put on one zero, their energies agreed within 0.13 meV per atom in nine of ten, but about one magnetic run in fifty ended in another state."}, "notes": ["The hull is built from a list of measured and predicted phases of these elements, in the same method. Most of those were relaxed by a learned potential and then loosely by DFT, which in a few left the potential's cell as it was.", "The energies of the metals with a U, and of O₂, F₂ and Cl₂, each have a shift that is fitted to measured formation enthalpies.", "The formation energy leaves out zero-point energy, which matters with so much hydrogen, and in our tests those of compounds rich in N–H bonds lay 0.06 to 0.19 eV per atom below their measured enthalpies.", "An organic compound can lie far above the hull and still keep, since its bonds change only over high barriers.", "The groups are judged by their atoms' distances, and leave out bonds to metals.", "A label such as H1 counts that element's sites, in the structure's order.", "Our list of phases has no other structure of this formula, so none was compared.", "Its gap is called direct or indirect in the zone of the magnetic cell, which is twice as large as the crystal's primitive cell and folds its bands.", "In our tests on oxides, the gap in r²SCAN with a U missed measured ones by 0.5 eV on average, and was about as often too wide as too narrow.", "r²SCAN+U+rVV10 can choose the wrong magnetic order, or give one to a crystal that really has none."], "caution": "Some of these results are doubtful; see the notes after them.", "values": {"formation_energy_eV_per_atom": -1.158, "energy_above_hull_meV_per_atom": 90, "band_gap_eV": 3.55, "gap_is_direct": true, "least_direct_gap_eV": 3.55, "density_g_per_cm3": 2.34, "volume_Å3_per_atom": 8.92, "magnetic_order": "antiferromagnetic", "kind_of_order_is_decided_in_this_method": true, "net_moment_μB_per_formula_unit": 0.0, "covalent_groups_of_non_metals_per_formula_unit": {"NH4": 1, "C2H5O7P2": 1}, "dimensions_of_bonding": 1, "is_polar": false, "nearest_neighbours_Å": {"H–O": 0.98, "N–H": 1.03, "H–C": 1.09, "C–O": 1.45, "P–O": 1.51, "Fe–O": 2.02}, "neighbours": {"N": "4 H (3 at 1.03 and 1 at 1.04 Å)", "H1, H3 and H7": "1 N at 1.03 Å, facing 1 O at 1.76 to 1.83 Å (N–H···O 163 to 177°)", "H2": "1 O at 0.98 Å, facing 1 O at 1.83 Å (O–H···O 161°)", "H4": "1 O at 1.03 Å, facing 1 O at 1.48 Å (O–H···O 174°)", "H5, H6 and H9": "1 C at 1.09 Å", "H8": "1 N at 1.04 Å, facing 1 O at 1.73 Å (N–H···O 160°)", "Fe": "6 O at 2.02 to 2.29 Å [FeO₆ octahedron, uneven bonds, angles 78 to 103°]", "C1": "1 O at 1.45 Å, 1 C at 1.52 Å (O–C–C 112°) and 2 P at 1.84 and 1.85 Å", "C2": "3 H at 1.09 Å and 1 C at 1.52 Å", "P1 and P2": "3 O at 1.51 to 1.58 Å and 1 C at 1.84 to 1.85 Å", "O1": "1 H at 0.98 Å, 1 C at 1.45 Å and 1 Fe at 2.29 Å (C–O–Fe 104°)", "O2, O6 and O7": "1 P at 1.51 to 1.52 Å and 1 Fe at 2.02 to 2.15 Å (P–O–Fe 118 to 141°)", "O3": "1 P at 1.53 Å and 2 Fe at 2.10 and 2.19 Å", "O4": "1 H at 1.48 Å (bonded to another atom) and 1 P at 1.51 Å", "O5": "1 H at 1.03 Å and 1 P at 1.58 Å"}, "shortest_distances_of_other_pairs_Å": {"Fe–Fe": 3.32}, "lowest_mixture_of_other_formulas": [{"formula": "NH4H2PO4", "space_group": "Fdd2", "share_of_atoms": 0.273, "formation_energy_eV_per_atom": -1.314, "structure_is_from": "the Materials Project"}, {"formula": "Fe2P2O7", "space_group": "P2_1/c", "share_of_atoms": 0.25, "formation_energy_eV_per_atom": -2.219, "structure_is_from": "the Materials Project"}, {"formula": "CH4", "space_group": "I-43m", "share_of_atoms": 0.227, "formation_energy_eV_per_atom": -0.258, "structure_is_from": "the Materials Project"}, {"formula": "(NH4)4P4O12", "space_group": "Cmce", "share_of_atoms": 0.204, "formation_energy_eV_per_atom": -1.352, "structure_is_from": "the Materials Project"}, {"formula": "C", "share_of_atoms": 0.045}], "energy_above_that_mixture_meV_per_atom": 90}, "measured": ["Measured at an unlisted temperature: a = 5.519 Å, b = 7.718 Å, c = 10.051 Å, α = 71.55°, β = 82.55° and γ = 87.63° (Chemistry of Materials, 2003; COD 4000286). The relaxed volume is 2.6% smaller. In the measured cell, the relaxed fractional coordinates put every atom but H within 0.12 Å of its measured place, and every H within 0.29 Å. A measured place of H is often rough, above all where it was found with X-rays, which hardly see H and put it too near the atom that it is bonded to.", "Measured: volume 9.15 Å³/atom (293 K, diffraction)."], "structure": {"cell": {"a": 5.504, "b": 7.668, "c": 9.876, "alpha": 71.61, "beta": 82.67, "gamma": 87.3}, "sites": [["N", "2i", 0.2052, 0.146, 0.3655], ["H", "2i", 0.0507, 0.1825, 0.3133], ["H", "2i", 0.125, 0.7977, 0.0589], ["H", "2i", 0.1587, 0.1246, 0.474], ["H", "2i", 0.2331, 0.8425, 0.8409], ["H", "2i", 0.2087, 0.3882, 0.0339], ["H", "2i", 0.2677, 0.1506, 0.0564], ["H", "2i", 0.2915, 0.0331, 0.3446], ["H", "2i", 0.3186, 0.2595, 0.3327], ["H", "2i", 0.4936, 0.3167, 0.9629], ["Fe", "2i", 0.1777, 0.6372, 0.3633], ["C", "2i", 0.1933, 0.3163, 0.843], ["C", "2i", 0.2973, 0.2903, 0.9833], ["P", "2i", 0.2763, 0.544, 0.7122], ["P", "2i", 0.2821, 0.14, 0.7552], ["O", "2i", 0.073, 0.6864, 0.137], ["O", "2i", 0.0978, 0.1586, 0.6487], ["O", "2i", 0.1245, 0.5573, 0.5893], ["O", "2i", 0.2023, 0.6928, 0.7804], ["O", "2i", 0.2357, 0.9514, 0.8805], ["O", "2i", 0.4481, 0.4618, 0.3303], ["O", "2i", 0.4519, 0.8464, 0.3072]], "relaxed_in": "r²SCAN+U+rVV10 (U = 2.5 eV on Fe)", "before_relaxation": {"source": "a measured one from the Crystallography Open Database", "space_group": "P-1", "cell": {"a": 5.519, "b": 7.718, "c": 10.051, "alpha": 71.55, "beta": 82.55, "gamma": 87.63}, "sites": [["N", "2i", 0.211, 0.1513, 0.3618], ["H", "2i", 0.07, 0.186, 0.318], ["H", "2i", 0.106, 0.762, 0.076], ["H", "2i", 0.167, 0.139, 0.457], ["H", "2i", 0.228, 0.859, 0.837], ["H", "2i", 0.2323, 0.3742, 0.0163], ["H", "2i", 0.2504, 0.1638, 0.039], ["H", "2i", 0.269, 0.058, 0.353], ["H", "2i", 0.323, 0.27, 0.326], ["H", "2i", 0.4708, 0.2918, 0.9573], ["Fe", "2i", 0.1816, 0.6402, 0.3683], ["C", "2i", 0.1921, 0.3113, 0.8372], ["C", "2i", 0.2959, 0.2826, 0.9751], ["P", "2i", 0.2753, 0.5385, 0.7099], ["P", "2i", 0.2793, 0.1375, 0.7493], ["O", "2i", 0.0741, 0.6904, 0.143], ["O", "2i", 0.0966, 0.1562, 0.6446], ["O", "2i", 0.1211, 0.5535, 0.5895], ["O", "2i", 0.2022, 0.6835, 0.7789], ["O", "2i", 0.235, 0.9498, 0.8708], ["O", "2i", 0.4524, 0.4652, 0.3334], ["O", "2i", 0.4551, 0.846, 0.3111]]}}, "notes_on_the_results": {"notes": ["DFT reaches this structure both by itself and after a learned potential has taken the relaxation's first steps. No distortion of lower symmetry was looked for, except any that an order of spins or orbitals brings, so the crystal may be unstable against one.", "Through its 6 O, Fe shares an edge with 1 Fe, and corners with 5 P. Through its 3 O, P1 shares corners with 3 Fe. Through its 3 O, P2 shares corners with 2 Fe. That count leaves out N and C.", "The strongest bonds, judged by their lengths, form chains and separate NH₄ groups, and the shortest contact between those is H–O at 1.48 Å. That joins two of one kind of part, and not parts of different kinds. Between atoms other than H it is O–O at 2.50 Å.", "The formation energy is relative to N₂ molecules, H₂ molecules, Fe's fitted energy, graphite, black P (measured enthalpies usually start from red P or else from white P, which lies higher) and O₂'s fitted energy.", "The relaxed crystal is itself among the listed phases, and the Materials Project or the COD lists a sample in its space group.", "Occupations of the d shells' natural orbitals, out of 1 for each spin, with U = 2.5 eV on Fe: Fe, majority 1.00 × 3, 0.99 × 2 and minority 0.99, 0.11, 0.07, 0.03 × 2.", "The electrons with a U may settle in several states, and this is the lowest that a search found in this cell."]}, "run_times": {"relaxation_and_ground_state": ["The learned potential PET-OMat, first guess at the structure, which DFT may not use (44 atoms): 17 s on 4 vCPUs (Intel Xeon).", "r²SCAN+U+rVV10 single point, 27 runs: from 10 s (44 atoms, 24 k-points, light settings) to 60 s (88 atoms, 12 k-points, spin-polarised, light settings) on 16 vCPUs, summing to 10 min.", "r²SCAN+U+rVV10 search for the lowest filling of the orbitals, 3 runs (8 k-points, spin-polarised, light settings): from 65 s (88 atoms) to 4.8 min (44 atoms) on 16 vCPUs (AMD EPYC), summing to 7.8 min.", "r²SCAN+U+rVV10 relaxation, 5 runs (spin-polarised): from 41 s (44 atoms, 16 k-points, 10 steps) to 93 s (44 atoms, 24 k-points, 13 steps) on 16 vCPUs (AMD EPYC), summing to 5.6 min.", "r²SCAN+U+rVV10 single point with band energies, 2 runs (88 atoms, 60 k-points, spin-polarised): 75 s (bands at 14 k-points) and 2.9 min (bands at 66 k-points) on 16 vCPUs (AMD EPYC).", "Together these used 7.4 vCPU-hours."]}}